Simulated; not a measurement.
{"formula": "Cs2Mo7O22", "space_group": "C2/c", "property": "orbital make-up of the electronic states", "method": {"name": "r²SCAN, with Löwdin's projections of the states", "program": "our DFT code", "known_error": "In our tests on 61 crystals, our DFT code and VASP agreed within 0.05 eV on a centre and 1 point on a share nine times in ten, but another choice of orbitals often changes a share by 10 to 60% of itself, and typically moves a centre by 0.1 eV, or by 0.3 for an early metal's d and 0.7 for a metal's p."}, "notes": ["Our DFT code projects the states on free atoms' orbitals, made orthogonal by Löwdin's method, and our own script averages over energy, so counts and shares are approximate.", "A shell's centre is the mean energy of the middle 80% of its filled states, over all its element's atoms, and its marks are the means around their 10% and 90% points. Its count includes its share of the bonds, so a formally empty shell has one too.", "What a shell has below the lowest energy that is counted, as in the 2s bands of N, O and F, is left out, so its count can be short.", "Energies are from the valence-band top, and states are counted down to −12 eV, or −17 for Cs 5p. A shell may have gaps between its marks, so its centre is a mean and needn't be a level. Weight in a distant band can pull a mark far out, and the centre too.", "The shares of the highest filled and the lowest empty state are means over any states that are degenerate with them. Those within 0.3 eV can differ, since a flatter band nearby can outweigh that state.", "The rest of the states lies in shells that aren't named, such as most elements' outer s, or in no orbital, as between the atoms. Most metals' empty p shells aren't projected on, so their neighbours' counts and shares take in part of that weight.", "The empty d shell of Cs isn't projected on, so the other atoms' shares take in part of that weight.", "These states are calculated without spin–orbit coupling, which would split Cs 5p.", "The remaining notes are on the crystal's structure and ground state.", "In a wide-gap oxide of Ti, V, Nb, Ta, Mo or W, the gap in r²SCAN is typically 0 to 15% below the measured edge of absorption, by our tests."], "values": {"filled_shells": {"Cs 5p": {"electrons_per_atom": 6.0, "centre_eV": -5.7, "lower_mark_eV": -5.9, "upper_mark_eV": -4.6}, "Mo 4d": {"electrons_per_atom": 3.4, "centre_eV": -3.9, "lower_mark_eV": -5.5, "upper_mark_eV": -2.4}, "O 2p": {"electrons_per_atom": 4.7, "centre_eV": -2.3, "lower_mark_eV": -4.9, "upper_mark_eV": -0.5}}, "shares_within_0.3_eV_of_the_valence_band_top_percent": {"O 2p": 98, "Mo 4d": 1, "the rest": 1}, "shares_within_0.3_eV_of_the_conduction_band_bottom_percent": {"Mo 4d": 64, "O 2p": 30, "the rest": 6}, "shares_of_the_highest_filled_state_percent": {"O 2p": 99, "the rest": 1}, "shares_of_the_lowest_empty_state_percent": {"Mo 4d": 63, "O 2p": 34, "the rest": 3}}, "structure": {"cell": {"a": 22.063, "b": 5.505, "c": 19.591, "beta": 124.51}, "sites": [["Cs", "8f", 0.1507, 0.1629, 0.1742], ["Mo", "4e", 0, 0.1237, 0.25], ["Mo", "8f", 0.0387, 0.2441, 0.9056], ["Mo", "8f", 0.1627, 0.357, 0.8618], ["Mo", "8f", 0.1906, 0.3142, 0.5268], ["O", "8f", 0.0153, 0.0194, 0.1677], ["O", "8f", 0.0216, 0.4751, 0.6423], ["O", "8f", 0.0374, 0.1938, 0.9904], ["O", "8f", 0.0759, 0.198, 0.8204], ["O", "8f", 0.0754, 0.3129, 0.3035], ["O", "8f", 0.1303, 0.0811, 0.4742], ["O", "8f", 0.1329, 0.4208, 0.9563], ["O", "8f", 0.1733, 0.394, 0.7827], ["O", "8f", 0.1913, 0.3439, 0.6141], ["O", "8f", 0.219, 0.3608, 0.4325], ["O", "8f", 0.226, 0.1301, 0.9194]], "relaxed_in": "r²SCAN", "starting_structure": "a measured one from the Crystallography Open Database"}, "ground_state": {"method": "r²SCAN", "program": "our DFT code", "energy_above_hull_meV_per_atom": 4, "magnetic_order": "none"}, "notes_on_the_results": {"notes": ["The highest energy at which Cs 5p holds most of the states is −5.56 eV, with no empty range between that and the next filled states."]}, "run_times": {"this_property": ["Our DFT code, r²SCAN single point with density of states (62 atoms, 5×5×5 k-mesh, 11×11×11 k-mesh for the density of states): 25 min on 16 vCPUs (Intel Xeon)."]}}